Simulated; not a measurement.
{"property": "hyperfine couplings of a paramagnetic defect, as ESR and ENDOR would see them", "host": "β-Si₃N₄", "formula": "Si3N4", "defect": "Hf on a site of Si next to Mg on a site of Si", "symbol": "Hf_Si–Mg_Si", "charge": -1, "spin_S": "1/2", "method": "Every coupling is calculated by DFT, and not measured, in the plane-wave PAW program VASP 6.6.1 (a patched build), with the tensors as in Szász, Hornos, Marsman and Gali (Phys. Rev. B 88, 075202). Each is under its method's name: the screened hybrid HSE06; DD-PBE0, an unscreened hybrid with a share of 1/ε∞ = 0.248 of exact exchange (with ε∞ from r²SCAN in our DFT code); the meta-GGA r²SCAN; or the GGA PBEsol. With less exact exchange a trapped carrier tends to spread further. The cell has 168 sites, on r²SCAN's lattice from our DFT code, with the Γ point alone, a cutoff of 405 eV and the PAW files Hf_sv, Mg_pv, N and Si_GW. The starting structure and the spin came from an earlier search over sites, shapes and spins, in r²SCAN and HSE06 in our DFT code. HSE06 relaxed it at that spin, aiming at forces under 0.05 eV/Å. Each method was then made self-consistent at that one structure and spin, from HSE06's orbitals. The contact term includes VASP's perturbative term for the core's polarisation at N, which VASP finds with a GGA's potential in every method. It leaves out the frozen core's polarisation at Hf, Mg and Si. No quadrupole coupling is given for Hf, as the field gradient there depends too much on the PAW file or on spin–orbit coupling. The calculation is scalar-relativistic, with no spin–orbit coupling, and so has no g shift and no orbital term. It has no vibrations either. Nuclear spins, moments and abundances are from EasySpin's table, after Stone (IAEA INDC(NDS)-0658 and 0650).", "lab_check": "For nuclei other than transition-metal guests' own, the method passed its check against 73 measured couplings of 45 centres: HSE06's median error in a coupling's size was 7%, with 65 within 30%. DD-PBE0's was 7%, r²SCAN's 10% and PBEsol's 19%. HSE06's median error in 16 measured quadrupole couplings' sizes was 8%, and 58 of 71 centres had the point group of their source's model. Signs weren't checked, and many of the measured values were read from abstracts or from others' tables. Another 8 measured centres have no finished calculation.", "known_error": "In tests in HSE06 on a few centres, the largest coupling of the atom with the most spin changed by up to 7% in a cell twice as large (5 centres, in SiC, AlN, Si₃N₄ and HfO₂), by up to 3% with a higher cutoff and finer grids (9 centres), and by under 1% when relaxed further (10). In the first two of those tests, weaker couplings changed by up to 11% and 6%. All of those were at the Γ point. For five more centres in smaller cells of InGaZnO₄, In₂O₃ and ZnO, three of them at a mean-value point, the higher cutoff and finer grids changed none by over 4%. In narrower gaps the spin reaches further, and the errors are larger: for Se⁺ in Si, in PBEsol, 512 sites on a mesh changed the nearest Si's coupling by about 20%, and a weaker one by over a factor of two. Each PAW file was tested on a few small radicals or free ions, against all-electron X2C in PySCF in the same functional, with the coupling's operator by our own code. Each isotope below has VASP's error in a for the worst test with s-like spin, and for the worst with pure p or d spin, whose a comes from polarisation alone, where there was such a test. Those errors are percentages of the all-electron HSE06 value, and a positive one lies on the side away from zero. With p or d spin, much of r²SCAN's and PBEsol's difference from HSE06 in a is this error in the core's treatment, so b and the atoms' spins compare the functionals more fairly. The field gradients weren't tested in that way. Quadrupole couplings of B, Zn, Ga, Ge and In may be somewhat off. Searching 61 defects again, with three times the random moves, found a lower state at 7 of their 183 stable charges (4%).", "definitions": "Couplings are for H = S·A·I, with the state's whole spin S, and include the sign of the isotope's magnetic moment. The isotropic part a is the contact term. The axial part b is half of the dipolar principal value of largest size, so an axial tensor has a + 2b along its axis and a − b across it. At g = 2, 28.0 MHz splits a line by 1 mT. Vzz is the electric field gradient's principal value of largest size, and η is |Vxx − Vyy|/|Vzz|. In the methods other than HSE06, b and Vzz are from the principal values whose axes lie nearest to HSE06's. An atom's spin is the net spin, in electrons, of all the space that is nearer to it than to any other atom, so a vacancy's is shared among its neighbours. The parts by angular momentum are those within its PAW sphere, which misses much of a diffuse orbital and can take in some of a neighbour's. Places are in Å from the defect's middle. They and the axes are in the Cartesian frame of the primitive cell below. A small v is a vacancy.", "structure_in_HSE06": {"in_words": "One Hf lies on a 4-fold site of Si, with 5 N at 1.98 to 2.64 Å. One Mg lies on a 4-fold site of Si, with 4 N at 1.90 to 2.01 Å. Those two atoms are 3.09 Å apart.", "atoms_as_element_x_y_z_spin": ["Hf -1.53 0.26 0.00 -0.01", "Mg 1.53 -0.26 0.00 0.00", "N 2.20 -0.82 1.68 0.01", "N 2.20 -0.82 -1.69 0.01", "N 0.77 1.56 0.00 0.00", "N -0.23 -1.24 0.00 0.74", "N -1.78 1.22 1.72 0.01", "N -1.78 1.22 -1.71 0.01", "N -3.20 -0.93 0.01 0.00"]}, "spin_on_all_atoms_by_element": {"HSE06": {"Hf": -0.01, "Mg": 0.0, "N": 1.0, "Si": 0.01}, "DD-PBE0": {"Hf": -0.01, "Mg": 0.0, "N": 1.0, "Si": 0.01}, "r²SCAN": {"Hf": -0.01, "Mg": 0.0, "N": 1.0, "Si": 0.01}, "PBEsol": {"Hf": 0.0, "Mg": 0.0, "N": 0.98, "Si": 0.02}}, "isotopes": {"¹⁷⁷Hf": {"I": "7/2", "γ/2π_MHz/T": 1.728, "Q_barn": 3.37, "natural_abundance_percent": 18.6, "tests_on_radicals": {"with pure d spin": "none", "with s-like spin": {"all_electron_a_in_HSE06_MHz": 511, "VASP's_error_percent": {"HSE06": 10, "r²SCAN": 10, "PBEsol": 12}}, "VASP's_error_in_b_in_HSE06_percent": -7}}, "²⁵Mg": {"I": "5/2", "γ/2π_MHz/T": -2.608, "Q_barn": 0.199, "natural_abundance_percent": 10.0, "tests_on_radicals": {"with s-like spin": {"all_electron_a_in_HSE06_MHz": -177, "VASP's_error_percent": {"HSE06": 0, "r²SCAN": -6, "PBEsol": 0}}, "VASP's_error_in_b_in_HSE06_percent": 1}}, "¹⁴N": {"I": "1", "γ/2π_MHz/T": 3.078, "Q_barn": 0.02044, "natural_abundance_percent": 99.632, "tests_on_radicals": {"with s-like spin": {"all_electron_a_in_HSE06_MHz": 127, "VASP's_error_percent": {"HSE06": 2, "r²SCAN": 13, "PBEsol": 5}}, "with pure p spin": {"all_electron_a_in_HSE06_MHz": 26.2, "VASP's_error_percent": {"HSE06": 6, "r²SCAN": 67, "PBEsol": 22}}, "VASP's_error_in_b_in_HSE06_percent": 3}}, "²⁹Si": {"I": "1/2", "γ/2π_MHz/T": -8.465, "natural_abundance_percent": 4.6832, "tests_on_radicals": {"with s-like spin": {"all_electron_a_in_HSE06_MHz": -416, "VASP's_error_percent": {"HSE06": 1, "r²SCAN": -5, "PBEsol": 2}}, "with pure p spin": {"all_electron_a_in_HSE06_MHz": -145, "VASP's_error_percent": {"HSE06": 3, "r²SCAN": -15, "PBEsol": 8}}, "VASP's_error_in_b_in_HSE06_percent": -1}}}, "about_the_shells": "No symmetry was imposed on the runs. The approximate point group has those of the crystal's operations that keep the nearby atoms within 0.07 Å (0.2 Å in a flexible network, if its bonds match), and the main spins and their couplings within 15%, in HSE06 or on a mesh if one was run. Spins and tensors are averaged over it, since the supercell and its k-point often have less symmetry than the defect. Where they split like nuclei by more than that, the group found is too low. A shell is the nuclei of one element that lie about as far from the defect's middle and whose principal values match within about 5% of the largest, by symmetry or by chance. Its values are their mean, and its place, neighbours and axis are those of one of them. Only the defect's own atoms, those with the most spin and the most strongly coupled are given, and none that lies nearly as close to the defect's image in the next cell. The values are for one frozen structure, whose spin can be gathered on fewer atoms than ESR finds. A real centre that hops or tunnels between like distortions shows their average, and one on another of the host's sites may differ.", "approximate_point_group": "Cs", "shells": [{"nucleus": "¹⁷⁷Hf", "count": 1, "role": "the defect's own", "place_Å": "-1.53 0.26 0.00", "from_the_nearest_atom_with_the_most_spin_Å": 1.98, "neighbours": "5 N at 1.98 to 2.64 Å", "spin_on_each_atom": {"HSE06": -0.005, "DD-PBE0": -0.005, "r²SCAN": -0.007, "PBEsol": -0.002}, "spin_in_its_sphere_in_HSE06": {"s": -0.001, "p": 0.004, "d": -0.014}, "isotropic_a_MHz": {"HSE06": -26.8, "DD-PBE0": -27.0, "r²SCAN": -26.8, "PBEsol": -19.7}, "axial_b_MHz": {"HSE06": 7.58, "DD-PBE0": 7.62, "r²SCAN": 7.32, "PBEsol": 7.13}, "principal_values_in_HSE06_MHz": [-34.6, -34.2, -11.6], "axis_of_b_in_HSE06": "0.00 0.00 1.00"}, {"nucleus": "²⁵Mg", "count": 1, "role": "the defect's own", "place_Å": "1.53 -0.26 0.00", "from_the_nearest_atom_with_the_most_spin_Å": 2.01, "neighbours": "4 N at 1.90 to 2.01 Å", "spin_on_each_atom": {"HSE06": -0.002, "DD-PBE0": -0.002, "r²SCAN": -0.003, "PBEsol": -0.001}, "spin_in_its_sphere_in_HSE06": {"s": -0.001, "p": -0.002}, "isotropic_a_MHz": {"HSE06": 2.63, "DD-PBE0": 2.63, "r²SCAN": 2.6, "PBEsol": 2.12}, "axial_b_MHz": {"HSE06": -0.2, "DD-PBE0": -0.2, "r²SCAN": -0.15, "PBEsol": -0.15}, "principal_values_in_HSE06_MHz": [2.85, 2.82, 2.24], "axis_of_b_in_HSE06": "0.88 0.48 0.00", "quadrupole_coupling_eQVzz/h_MHz": {"HSE06": 13.7, "DD-PBE0": 13.7, "r²SCAN": 13.4, "PBEsol": 12.1}, "η_in_HSE06": 0.98}, {"nucleus": "¹⁴N", "count": 1, "role": "the one with the most spin in HSE06", "place_Å": "-0.23 -1.24 0.00", "neighbours": "1 Si at 1.69 Å, 1 Hf at 1.98 Å and 1 Mg at 2.01 Å", "spin_on_each_atom": {"HSE06": 0.74, "DD-PBE0": 0.742, "r²SCAN": 0.691, "PBEsol": 0.568}, "spin_in_its_sphere_in_HSE06": {"s": 0.016, "p": 0.479}, "isotropic_a_MHz": {"HSE06": 18.3, "DD-PBE0": 17.8, "r²SCAN": 38.0, "PBEsol": 11.6}, "core's_part_of_a_in_HSE06_MHz": -34.4, "axial_b_MHz": {"HSE06": 34.7, "DD-PBE0": 34.8, "r²SCAN": 33.2, "PBEsol": 26.6}, "principal_values_in_HSE06_MHz": [87.7, -16.9, -16.0], "axis_of_b_in_HSE06": "0.00 0.00 1.00", "quadrupole_coupling_eQVzz/h_MHz": {"HSE06": 5.72, "DD-PBE0": 5.74, "r²SCAN": 5.33, "PBEsol": 4.39}, "η_in_HSE06": 0.35}, {"nucleus": "²⁹Si", "count": 1, "place_Å": "-0.52 -2.90 0.01", "from_the_nearest_atom_with_the_most_spin_Å": 1.69, "neighbours": "4 N at 1.69 to 1.72 Å", "spin_on_each_atom": {"HSE06": 0.009, "DD-PBE0": 0.009, "r²SCAN": 0.006, "PBEsol": 0.01}, "spin_in_its_sphere_in_HSE06": {"s": -0.003, "p": -0.006, "d": 0.01}, "isotropic_a_MHz": {"HSE06": 28.3, "DD-PBE0": 28.2, "r²SCAN": 27.7, "PBEsol": 20.1}, "axial_b_MHz": {"HSE06": 0.54, "DD-PBE0": 0.54, "r²SCAN": 0.46, "PBEsol": 0.59}, "principal_values_in_HSE06_MHz": [29.3, 27.9, 27.5], "axis_of_b_in_HSE06": "0.92 -0.40 0.00"}, {"nucleus": "¹⁴N", "count": 2, "place_Å": "-0.36 -0.93 -2.84", "from_the_nearest_atom_with_the_most_spin_Å": 2.86, "neighbours": "3 Si at 1.75 to 1.77 Å", "spin_on_each_atom": {"HSE06": 0.078, "DD-PBE0": 0.078, "r²SCAN": 0.086, "PBEsol": 0.093}, "spin_in_its_sphere_in_HSE06": {"s": 0.003, "p": 0.058}, "isotropic_a_MHz": {"HSE06": 6.79, "DD-PBE0": 6.74, "r²SCAN": 8.37, "PBEsol": 4.75}, "core's_part_of_a_in_HSE06_MHz": -4.36, "axial_b_MHz": {"HSE06": 4.52, "DD-PBE0": 4.5, "r²SCAN": 4.91, "PBEsol": 4.92}, "principal_values_in_HSE06_MHz": [15.8, 2.28, 2.26], "axis_of_b_in_HSE06": "-0.03 0.02 1.00", "quadrupole_coupling_eQVzz/h_MHz": {"HSE06": -1.43, "DD-PBE0": -1.44, "r²SCAN": -1.36, "PBEsol": -1.23}, "η_in_HSE06": 0.19}, {"nucleus": "¹⁴N", "count": 2, "place_Å": "-1.36 -3.25 1.47", "from_the_nearest_atom_with_the_most_spin_Å": 2.73, "neighbours": "3 Si at 1.72 to 1.74 Å", "spin_on_each_atom": {"HSE06": 0.018, "DD-PBE0": 0.018, "r²SCAN": 0.02, "PBEsol": 0.023}, "spin_in_its_sphere_in_HSE06": {"s": 0.001, "p": 0.014}, "isotropic_a_MHz": {"HSE06": 1.78, "DD-PBE0": 1.81, "r²SCAN": 1.99, "PBEsol": 1.06}, "core's_part_of_a_in_HSE06_MHz": -1.06, "axial_b_MHz": {"HSE06": 1.29, "DD-PBE0": 1.28, "r²SCAN": 1.37, "PBEsol": 1.39}, "principal_values_in_HSE06_MHz": [4.36, 0.51, 0.48], "axis_of_b_in_HSE06": "0.20 0.78 -0.60", "quadrupole_coupling_eQVzz/h_MHz": {"HSE06": -2.3, "DD-PBE0": -2.31, "r²SCAN": -2.21, "PBEsol": -2.11}, "η_in_HSE06": 0.13}, {"nucleus": "²⁹Si", "count": 2, "place_Å": "1.28 -0.27 -2.93", "from_the_nearest_atom_with_the_most_spin_Å": 3.43, "neighbours": "4 N at 1.64 to 1.77 Å", "spin_on_each_atom": {"HSE06": 0.0, "DD-PBE0": 0.0, "r²SCAN": 0.001, "PBEsol": 0.002}, "spin_in_its_sphere_in_HSE06": {"p": -0.001, "d": 0.001}, "isotropic_a_MHz": {"HSE06": 3.61, "DD-PBE0": 3.58, "r²SCAN": 4.41, "PBEsol": 4.13}, "axial_b_MHz": {"HSE06": -0.49, "DD-PBE0": -0.49, "r²SCAN": -0.49, "PBEsol": -0.44}, "principal_values_in_HSE06_MHz": [4.17, 4.03, 2.64], "axis_of_b_in_HSE06": "-0.50 -0.33 0.80"}, {"nucleus": "²⁹Si", "count": 2, "place_Å": "-0.55 -2.67 -2.88", "from_the_nearest_atom_with_the_most_spin_Å": 3.23, "neighbours": "4 N at 1.73 to 1.75 Å", "spin_on_each_atom": {"HSE06": -0.001, "DD-PBE0": -0.001, "r²SCAN": 0.0, "PBEsol": 0.001}, "spin_in_its_sphere_in_HSE06": {"p": -0.001}, "isotropic_a_MHz": {"HSE06": 3.06, "DD-PBE0": 3.02, "r²SCAN": 3.6, "PBEsol": 3.62}, "axial_b_MHz": {"HSE06": -0.54, "DD-PBE0": -0.54, "r²SCAN": -0.54, "PBEsol": -0.44}, "principal_values_in_HSE06_MHz": [3.66, 3.53, 1.98], "axis_of_b_in_HSE06": "-0.05 0.48 0.87"}], "agreement_between_methods": {"about": "Each is against HSE06. The overlap is 1 − Σ|s − s′|/Σ(|s| + |s′|) over all atoms, and is 1 where their spins are the same. The counts and the mean are over the shells above that have a principal value of 5 MHz or more in HSE06, and the mean is of the changes' sizes, in the principal value whose axis lies nearest to that of HSE06's largest. DD-PBE0 has nearly HSE06's share of exact exchange in this host, so their agreement is little test.", "DD-PBE0": {"overlap_of_the_atoms'_spins": 1.0, "shells_with_the_same_sign_of_a": "4 of 4", "same_strongest_shell": true, "mean_change_in_the_largest_principal_value_percent": 0}, "r²SCAN": {"overlap_of_the_atoms'_spins": 0.94, "shells_with_the_same_sign_of_a": "4 of 4", "same_strongest_shell": true, "mean_change_in_the_largest_principal_value_percent": 9}, "PBEsol": {"overlap_of_the_atoms'_spins": 0.83, "shells_with_the_same_sign_of_a": "4 of 4", "same_strongest_shell": true, "mean_change_in_the_largest_principal_value_percent": 21}}, "host_crystal": {"space_group": "P6_3/m", "primitive_cell_Å": ["0.0000 0.0000 -2.9061", "3.8027 -6.5865 0.0000", "-7.6055 0.0000 0.0000"], "supercell_matrix": [[0, 2, 1], [0, 1, -1], [-4, -1, 0]], "nearest_image_Å": 13.2}, "run_times": ["a rough start in PBEsol or PBEsol+U, an HSE06 relaxation, and the couplings in HSE06 and then in the three other methods, in VASP (168 atoms): 3,004 s on 16 vCPUs (Intel Xeon)."]}